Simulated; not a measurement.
{"formula": "Cs3GeSe3", "space_group": "C2/c", "property": "Bader charges", "method": {"name": "r²SCAN+rVV10, with Bader's analysis of the density", "program": "our DFT code", "known_error": "In our tests on over 100 crystals, our DFT code's and VASP's mean charges of an element differed by 0.01 e in the median, and by about 0.3 e at most, in perchlorates, where our DFT code's match a calculation with all the electrons."}, "notes": ["A Bader charge is not an oxidation state: in a salt it's usually smaller, and in an alloy it also counts how the atoms share the space.", "Our own script averages the atoms' charges, and gives any maximum of the density on a bond between two like atoms of a non-metal or metalloid to those atoms.", "The remaining notes are on the crystal's structure and ground state.", "The gap in r²SCAN+rVV10 is typically 20 to 30% too narrow, by our tests."], "structure": {"cell": {"a": 16.25, "b": 13.386, "c": 9.551, "beta": 96.98}, "sites": [["Cs", "4e", 0, 0.0785, 0.25], ["Cs", "4e", 0, 0.4013, 0.25], ["Cs", "8f", 0.0951, 0.3096, 0.6254], ["Cs", "8f", 0.2144, 0.0306, 0.678], ["Ge", "8f", 0.1785, 0.2581, 0.0412], ["Se", "8f", 0.0866, 0.1392, 0.9255], ["Se", "8f", 0.1256, 0.421, 0.9801], ["Se", "8f", 0.1849, 0.2325, 0.2897]], "relaxed_in": "r²SCAN+rVV10", "starting_structure": "a measured one from the Crystallography Open Database"}, "values": {"mean_charges_e": {"Cs": 0.78, "Ge": 0.78, "Se": -1.04}, "mean_basin_volumes_Å3": {"Cs": 38.6, "Ge": 17.5, "Se": 41.3}}, "ground_state": {"method": "r²SCAN+rVV10", "program": "our DFT code", "energy_above_hull_meV_per_atom": 0, "magnetic_order": "none"}, "run_times": {"this_property": ["Our DFT code, r²SCAN+rVV10 single point with Bader charges (28 atoms, 48 k-points): 59 s on 16 vCPUs (AMD EPYC)."]}}